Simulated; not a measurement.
{"formula": "Y2Ni3GaSi4", "space_group": "P-4m2", "property": "electric field gradients and quadrupole couplings", "method": {"name": "r²SCAN", "program": "our DFT code", "known_error": "In our tests on 74 crystals, 83 quadrupole couplings of various elements lay typically 10% from the measured ones, and within 25% four times in five, though small ones can be far off."}, "notes": ["The gradients are for atoms at rest. Vzz is the tensor's principal value of largest size. A coupling is the size of eQVzz/h, for the isotope's tabulated quadrupole moment Q (Stone, IAEA, INDC(NDS)-0833, 2021). A site's number counts its element's sites in the structure's order."], "caution": "Some of these results are doubtful; see the notes after them.", "structure": {"cell": {"a": 3.936, "c": 9.81}, "sites": [["Y", "2g", 0, 0.5, 0.2598], ["Ni", "1a", 0, 0, 0], ["Ni", "2g", 0, 0.5, 0.6213], ["Ga", "1b", 0.5, 0.5, 0], ["Si", "1c", 0.5, 0.5, 0.5], ["Si", "1d", 0, 0, 0.5], ["Si", "2g", 0, 0.5, 0.8525]], "relaxed_in": "r²SCAN", "starting_structure": "a calculated one from the Alexandria database"}, "values": {"sites": {"Y": {"Vzz_1e21_V_per_m2": 4.67, "asymmetry": 0.37}, "Ni1": {"Vzz_1e21_V_per_m2": -1.63, "asymmetry": 0.0, "isotope": "61Ni", "quadrupole_coupling_size_MHz": 6.37, "highest_NQR_line_MHz": 3.19}, "Ni2": {"Vzz_1e21_V_per_m2": -0.66, "asymmetry": 0.03, "isotope": "61Ni", "quadrupole_coupling_size_MHz": 2.59, "highest_NQR_line_MHz": 1.29}, "Ga": {"Vzz_1e21_V_per_m2": -3.49, "asymmetry": 0.0, "Vzz_axis": "along c", "isotope": "69Ga", "quadrupole_coupling_size_MHz": 14.4, "highest_NQR_line_MHz": 7.22}, "Si1": {"Vzz_1e21_V_per_m2": -3.18, "asymmetry": 0.0}, "Si2": {"Vzz_1e21_V_per_m2": -3.49, "asymmetry": 0.0}, "Si3": {"Vzz_1e21_V_per_m2": 1.74, "asymmetry": 0.02}}}, "ground_state": {"method": "r²SCAN", "program": "our DFT code", "energy_above_hull_meV_per_atom": 8, "magnetic_order": "none"}, "notes_on_the_results": {"notes": ["By Löwdin's projections, Ga's p orbital along the axis of Vzz holds 0.83 electrons, and the two across it 0.81 each on average. These counts move charge from anions to cations, so they compare only between sites with like neighbours, and to about 0.03 electron. In our tests an imbalance of under 0.2 electron followed the gradient poorly.", "The gradient at Ni1 and Ni2 is less sure than the known error says. In our repeats of gradients over 0.3 × 10²¹ V/m² that passed our other checks, our DFT code's and VASP's sizes differed by over a quarter at 17 of 48 sites of Ni and 12 of 44 of Ir, against 4% of all others.", "At Y, Ni1, Ni2, Si1, Si2 and Si3, a coarser mesh of k-points may change the gradient by up to a quarter, or by 0.04 × 10²¹ V/m² where it is small."]}, "run_times": {"this_property": ["Our DFT code, r²SCAN single point with electric field gradients (10 atoms, 2,700 k-points): 30 s on 16 vCPUs (AMD EPYC).", "Our DFT code, r²SCAN single point with electric field gradients (10 atoms, 1,280 k-points): 52 s on 4 vCPUs (AMD EPYC).", "Our DFT code, r²SCAN single point (10 atoms, 588 k-points): 46 s on 4 vCPUs (AMD EPYC).", "Together these used 15 vCPU-minutes."]}}